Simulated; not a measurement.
{"property": "hyperfine couplings of a paramagnetic defect, as ESR and ENDOR would see them", "host": "Hf₀.₅Zr₀.₅O₂ in hafnia's polar orthorhombic form, with Hf and Zr in alternate (001) planes", "formula": "HfZrO4", "defect": "Si on a site of Hf next to a vacancy of O", "symbol": "Si_Hf–v_O", "charge": -1, "spin_S": "1/2", "lies_on": "site 2 of O's 4 kinds (2 Hf and 1 Zr at a mean 2.11 Å in the crystal)", "method": "Every coupling is calculated by DFT, and not measured, in the plane-wave PAW program VASP 6.6.1 (a patched build), with the tensors as in Szász, Hornos, Marsman and Gali (Phys. Rev. B 88, 075202). Each is under its method's name: the screened hybrid HSE06; DD-PBE0, an unscreened hybrid with a share of 1/ε∞ = 0.205 of exact exchange (with ε∞ from r²SCAN in our DFT code); the meta-GGA r²SCAN; or the GGA PBEsol. With less exact exchange a trapped carrier tends to spread further. The cell has 144 sites, on r²SCAN's lattice from our DFT code, with the Γ point alone, a cutoff of 400 eV and the PAW files Hf_sv, O, Si_GW and Zr_sv_GW. The starting structure and the spin came from an earlier search over sites, shapes and spins, in r²SCAN and HSE06 in our DFT code. HSE06 relaxed it at that spin, aiming at forces under 0.05 eV/Å. Each method was then made self-consistent at that one structure and spin, from HSE06's orbitals. The contact term includes VASP's perturbative term for the core's polarisation at O, which VASP finds with a GGA's potential in every method. It leaves out the frozen core's polarisation at Hf, Si and Zr. No quadrupole coupling is given for Hf, as the field gradient there depends too much on the PAW file or on spin–orbit coupling. The calculation is scalar-relativistic, with no spin–orbit coupling, and so has no g shift and no orbital term. It has no vibrations either. Nuclear spins, moments and abundances are from EasySpin's table, after Stone (IAEA INDC(NDS)-0658 and 0650).", "lab_check": "For nuclei other than transition-metal guests' own, the method passed its check against 73 measured couplings of 45 centres: HSE06's median error in a coupling's size was 7%, with 65 within 30%. DD-PBE0's was 7%, r²SCAN's 10% and PBEsol's 19%. HSE06's median error in 16 measured quadrupole couplings' sizes was 8%, and 58 of 71 centres had the point group of their source's model. Signs weren't checked, and many of the measured values were read from abstracts or from others' tables. Another 8 measured centres have no finished calculation.", "known_error": "In tests in HSE06 on a few centres, the largest coupling of the atom with the most spin changed by up to 7% in a cell twice as large (5 centres, in SiC, AlN, Si₃N₄ and HfO₂), by up to 3% with a higher cutoff and finer grids (9 centres), and by under 1% when relaxed further (10). In the first two of those tests, weaker couplings changed by up to 11% and 6%. All of those were at the Γ point. For five more centres in smaller cells of InGaZnO₄, In₂O₃ and ZnO, three of them at a mean-value point, the higher cutoff and finer grids changed none by over 4%. In narrower gaps the spin reaches further, and the errors are larger: for Se⁺ in Si, in PBEsol, 512 sites on a mesh changed the nearest Si's coupling by about 20%, and a weaker one by over a factor of two. Each PAW file was tested on a few small radicals or free ions, against all-electron X2C in PySCF in the same functional, with the coupling's operator by our own code. Each isotope below has VASP's error in a for the worst test with s-like spin, and for the worst with pure p or d spin, whose a comes from polarisation alone, where there was such a test. Those errors are percentages of the all-electron HSE06 value, and a positive one lies on the side away from zero. With p or d spin, much of r²SCAN's and PBEsol's difference from HSE06 in a is this error in the core's treatment, so b and the atoms' spins compare the functionals more fairly. The field gradients weren't tested in that way. Quadrupole couplings of B, Zn, Ga, Ge and In may be somewhat off. Searching 61 defects again, with three times the random moves, found a lower state at 7 of their 183 stable charges (4%).", "definitions": "Couplings are for H = S·A·I, with the state's whole spin S, and include the sign of the isotope's magnetic moment. The isotropic part a is the contact term. The axial part b is half of the dipolar principal value of largest size, so an axial tensor has a + 2b along its axis and a − b across it. At g = 2, 28.0 MHz splits a line by 1 mT. Vzz is the electric field gradient's principal value of largest size, and η is |Vxx − Vyy|/|Vzz|. In the methods other than HSE06, b and Vzz are from the principal values whose axes lie nearest to HSE06's. An atom's spin is the net spin, in electrons, of all the space that is nearer to it than to any other atom, so a vacancy's is shared among its neighbours. The parts by angular momentum are those within its PAW sphere, which misses much of a diffuse orbital and can take in some of a neighbour's. Places are in Å from the defect's middle. They and the axes are in the Cartesian frame of the primitive cell below. A small v is a vacancy.", "notes": ["A small a of Zr is rough, and wasn't used in finding the point group. The couplings were calculated with VASP's fine grid doubled. "], "structure_in_HSE06": {"in_words": "One Si lies 0.88 Å from a 7-fold site of Hf, with 2 O at 1.72 to 1.73 Å. A 3-fold site of O is empty, 1.47 Å from the Si.", "atoms_as_element_x_y_z_spin": ["Si 0.47 0.41 0.39 0.47", "O 0.93 0.25 2.04 0.04", "O 2.03 0.18 -0.34 0.04", "Hf -2.26 -1.43 0.42 0.06", "Zr 0.15 -1.47 -2.31 0.02", "O -1.15 -2.61 -0.93 0.03", "O -3.02 0.25 -0.37 0.00", "O -1.63 -0.43 -2.90 0.00", "O -1.10 2.32 1.64 0.03", "O 1.47 -2.42 -0.96 0.02", "O -1.72 -0.46 2.19 0.02", "O 1.73 2.73 1.67 0.01"]}, "spin_on_all_atoms_by_element": {"HSE06": {"Hf": 0.08, "O": 0.31, "Si": 0.47, "Zr": 0.14}, "DD-PBE0": {"Hf": 0.08, "O": 0.31, "Si": 0.46, "Zr": 0.15}, "r²SCAN": {"Hf": 0.08, "O": 0.3, "Si": 0.46, "Zr": 0.15}, "PBEsol": {"Hf": 0.08, "O": 0.32, "Si": 0.41, "Zr": 0.19}}, "isotopes": {"²⁹Si": {"I": "1/2", "γ/2π_MHz/T": -8.465, "natural_abundance_percent": 4.6832, "tests_on_radicals": {"with s-like spin": {"all_electron_a_in_HSE06_MHz": -416, "VASP's_error_percent": {"HSE06": 1, "r²SCAN": -5, "PBEsol": 2}}, "with pure p spin": {"all_electron_a_in_HSE06_MHz": -145, "VASP's_error_percent": {"HSE06": 3, "r²SCAN": -15, "PBEsol": 8}}, "VASP's_error_in_b_in_HSE06_percent": -1}}, "¹⁷O": {"I": "5/2", "γ/2π_MHz/T": -5.774, "Q_barn": -0.0256, "natural_abundance_percent": 0.038, "tests_on_radicals": {"with s-like spin": {"all_electron_a_in_HSE06_MHz": -275, "VASP's_error_percent": {"HSE06": 3, "r²SCAN": 15, "PBEsol": 6}}, "with pure p spin": {"all_electron_a_in_HSE06_MHz": -58.8, "VASP's_error_percent": {"HSE06": 5, "r²SCAN": 69, "PBEsol": 19}}, "VASP's_error_in_b_in_HSE06_percent": 2}}, "¹⁷⁷Hf": {"I": "7/2", "γ/2π_MHz/T": 1.728, "Q_barn": 3.37, "natural_abundance_percent": 18.6, "tests_on_radicals": {"with pure d spin": "none", "with s-like spin": {"all_electron_a_in_HSE06_MHz": 511, "VASP's_error_percent": {"HSE06": 10, "r²SCAN": 10, "PBEsol": 12}}, "VASP's_error_in_b_in_HSE06_percent": -7}}, "⁹¹Zr": {"I": "5/2", "γ/2π_MHz/T": -3.975, "Q_barn": -0.176, "natural_abundance_percent": 11.22, "tests_on_radicals": {"with pure d spin": {"all_electron_a_in_HSE06_MHz": 241, "VASP's_error_percent": {"HSE06": 16, "r²SCAN": 58}}, "with s-like spin": {"all_electron_a_in_HSE06_MHz": -255, "VASP's_error_percent": {"HSE06": -12, "r²SCAN": -9, "PBEsol": -10}}, "VASP's_error_in_b_in_HSE06_percent": 0}}}, "about_the_shells": "No symmetry was imposed on the runs. The approximate point group has those of the crystal's operations that keep the nearby atoms within 0.07 Å (0.2 Å in a flexible network, if its bonds match), and the main spins and their couplings within 15%, in HSE06 or on a mesh if one was run. Spins and tensors are averaged over it, since the supercell and its k-point often have less symmetry than the defect. Where they split like nuclei by more than that, the group found is too low. A shell is the nuclei of one element that lie about as far from the defect's middle and whose principal values match within about 5% of the largest, by symmetry or by chance. Its values are their mean, and its place, neighbours and axis are those of one of them. Only the defect's own atoms, those with the most spin and the most strongly coupled are given, and none that lies nearly as close to the defect's image in the next cell. The values are for one frozen structure, whose spin can be gathered on fewer atoms than ESR finds. A real centre that hops or tunnels between like distortions shows their average, and one on another of the host's sites may differ.", "approximate_point_group": "C1", "shells": [{"nucleus": "²⁹Si", "count": 1, "role": "the defect's own and the one with the most spin in HSE06", "place_Å": "0.47 0.41 0.39", "neighbours": "2 O at 1.72 to 1.73 Å", "spin_on_each_atom": {"HSE06": 0.47, "DD-PBE0": 0.463, "r²SCAN": 0.465, "PBEsol": 0.408}, "spin_in_its_sphere_in_HSE06": {"s": 0.067, "p": 0.155, "d": 0.003}, "isotropic_a_MHz": {"HSE06": -604, "DD-PBE0": -591, "r²SCAN": -640, "PBEsol": -519}, "axial_b_MHz": {"HSE06": -57.1, "DD-PBE0": -56.2, "r²SCAN": -57.2, "PBEsol": -48.4}, "principal_values_in_HSE06_MHz": [-718, -551, -543], "axis_of_b_in_HSE06": "-0.18 0.97 -0.16"}, {"nucleus": "¹⁷O", "count": 1, "place_Å": "-1.10 2.32 1.64", "from_the_nearest_atom_with_the_most_spin_Å": 2.77, "neighbours": "2 Zr at 2.07 to 2.12 Å and 1 Hf at 2.13 Å", "spin_on_each_atom": {"HSE06": 0.031, "DD-PBE0": 0.031, "r²SCAN": 0.031, "PBEsol": 0.031}, "spin_in_its_sphere_in_HSE06": {"s": 0.003, "p": 0.013}, "isotropic_a_MHz": {"HSE06": -27.2, "DD-PBE0": -26.9, "r²SCAN": -29.4, "PBEsol": -24.6}, "core's_part_of_a_in_HSE06_MHz": 1.86, "axial_b_MHz": {"HSE06": -2.94, "DD-PBE0": -2.96, "r²SCAN": -3.09, "PBEsol": -2.9}, "principal_values_in_HSE06_MHz": [-33.1, -24.4, -24.2], "axis_of_b_in_HSE06": "-0.50 0.61 0.61", "quadrupole_coupling_eQVzz/h_MHz": {"HSE06": -1.33, "DD-PBE0": -1.3, "r²SCAN": -1.27, "PBEsol": -1.1}, "η_in_HSE06": 0.99}, {"nucleus": "¹⁷⁷Hf", "count": 1, "place_Å": "-2.26 -1.43 0.42", "from_the_nearest_atom_with_the_most_spin_Å": 3.29, "neighbours": "6 O at 2.01 to 2.28 Å", "spin_on_each_atom": {"HSE06": 0.062, "DD-PBE0": 0.061, "r²SCAN": 0.059, "PBEsol": 0.058}, "spin_in_its_sphere_in_HSE06": {"s": 0.001, "p": 0.002, "d": 0.036}, "isotropic_a_MHz": {"HSE06": 25.0, "DD-PBE0": 24.7, "r²SCAN": 21.7, "PBEsol": 22.5}, "axial_b_MHz": {"HSE06": 3.0, "DD-PBE0": 3.02, "r²SCAN": 2.6, "PBEsol": 2.74}, "principal_values_in_HSE06_MHz": [31.0, 22.6, 21.3], "axis_of_b_in_HSE06": "0.85 0.50 -0.17"}, {"nucleus": "¹⁷O", "count": 1, "place_Å": "2.03 0.18 -0.34", "from_the_nearest_atom_with_the_most_spin_Å": 1.73, "neighbours": "1 Si at 1.73 Å, 1 Hf at 2.09 Å and 1 Zr at 2.28 Å", "spin_on_each_atom": {"HSE06": 0.036, "DD-PBE0": 0.036, "r²SCAN": 0.036, "PBEsol": 0.035}, "spin_in_its_sphere_in_HSE06": {"s": 0.002, "p": 0.02}, "isotropic_a_MHz": {"HSE06": -14.9, "DD-PBE0": -14.5, "r²SCAN": -18.7, "PBEsol": -11.8}, "core's_part_of_a_in_HSE06_MHz": 3.46, "axial_b_MHz": {"HSE06": -5.52, "DD-PBE0": -5.48, "r²SCAN": -5.34, "PBEsol": -4.93}, "principal_values_in_HSE06_MHz": [-25.9, -10.0, -8.71], "axis_of_b_in_HSE06": "-0.43 0.89 0.11", "quadrupole_coupling_eQVzz/h_MHz": {"HSE06": -2.9, "DD-PBE0": -2.87, "r²SCAN": -2.83, "PBEsol": -2.68}, "η_in_HSE06": 0.93}, {"nucleus": "⁹¹Zr", "count": 1, "place_Å": "0.05 -1.47 2.85", "from_the_nearest_atom_with_the_most_spin_Å": 3.12, "neighbours": "7 O at 2.09 to 2.29 Å", "spin_on_each_atom": {"HSE06": 0.088, "DD-PBE0": 0.09, "r²SCAN": 0.09, "PBEsol": 0.103}, "spin_in_its_sphere_in_HSE06": {"s": 0.006, "p": 0.001, "d": 0.057, "f": 0.001}, "isotropic_a_MHz": {"HSE06": 14.1, "DD-PBE0": 16.3}, "axial_b_MHz": {"HSE06": -3.93, "DD-PBE0": -4.07, "r²SCAN": -3.99, "PBEsol": -4.83}, "principal_values_in_HSE06_MHz": [19.9, 16.0, 6.21], "axis_of_b_in_HSE06": "0.27 0.05 0.96", "quadrupole_coupling_eQVzz/h_MHz": {"HSE06": 18.5, "DD-PBE0": 18.6, "r²SCAN": 18.5, "PBEsol": 18.6}, "η_in_HSE06": 0.73}, {"nucleus": "¹⁷O", "count": 1, "place_Å": "0.93 0.25 2.04", "from_the_nearest_atom_with_the_most_spin_Å": 1.72, "neighbours": "1 Si at 1.72 Å and 2 Zr at 2.09 to 2.22 Å", "spin_on_each_atom": {"HSE06": 0.043, "DD-PBE0": 0.043, "r²SCAN": 0.043, "PBEsol": 0.042}, "spin_in_its_sphere_in_HSE06": {"s": 0.001, "p": 0.015}, "isotropic_a_MHz": {"HSE06": -6.6, "DD-PBE0": -6.25, "r²SCAN": -10.9, "PBEsol": -3.35}, "core's_part_of_a_in_HSE06_MHz": 2.87, "axial_b_MHz": {"HSE06": -4.13, "DD-PBE0": -4.12, "r²SCAN": -3.76, "PBEsol": -3.82}, "principal_values_in_HSE06_MHz": [-14.9, -3.14, -1.79], "axis_of_b_in_HSE06": "-0.15 0.99 -0.01", "quadrupole_coupling_eQVzz/h_MHz": {"HSE06": -3.46, "DD-PBE0": -3.43, "r²SCAN": -3.42, "PBEsol": -3.18}, "η_in_HSE06": 0.77}, {"nucleus": "¹⁷O", "count": 1, "place_Å": "-1.33 2.46 -1.08", "from_the_nearest_atom_with_the_most_spin_Å": 3.1, "neighbours": "1 Hf at 2.02 Å and 2 Zr at 2.03 to 2.10 Å", "spin_on_each_atom": {"HSE06": 0.022, "DD-PBE0": 0.022, "r²SCAN": 0.022, "PBEsol": 0.02}, "spin_in_its_sphere_in_HSE06": {"s": 0.001, "p": 0.005}, "isotropic_a_MHz": {"HSE06": -11.8, "DD-PBE0": -11.5, "r²SCAN": -12.6, "PBEsol": -9.0}, "core's_part_of_a_in_HSE06_MHz": 0.65, "axial_b_MHz": {"HSE06": -1.27, "DD-PBE0": -1.25, "r²SCAN": -1.36, "PBEsol": -1.03}, "principal_values_in_HSE06_MHz": [-14.3, -10.5, -10.5], "axis_of_b_in_HSE06": "0.75 -0.58 0.33", "quadrupole_coupling_eQVzz/h_MHz": {"HSE06": -0.91, "DD-PBE0": -0.93, "r²SCAN": -0.97, "PBEsol": -1.0}, "η_in_HSE06": 0.7}, {"nucleus": "¹⁷O", "count": 1, "place_Å": "1.65 2.80 -1.06", "from_the_nearest_atom_with_the_most_spin_Å": 3.04, "neighbours": "2 Zr at 2.05 to 2.13 Å and 1 Hf at 2.09 Å", "spin_on_each_atom": {"HSE06": 0.019, "DD-PBE0": 0.019, "r²SCAN": 0.019, "PBEsol": 0.018}, "spin_in_its_sphere_in_HSE06": {"s": 0.001, "p": 0.004}, "isotropic_a_MHz": {"HSE06": -9.43, "DD-PBE0": -9.24, "r²SCAN": -10.7, "PBEsol": -7.71}, "core's_part_of_a_in_HSE06_MHz": 0.6, "axial_b_MHz": {"HSE06": -1.18, "DD-PBE0": -1.17, "r²SCAN": -1.3, "PBEsol": -0.98}, "principal_values_in_HSE06_MHz": [-11.8, -8.3, -8.2], "axis_of_b_in_HSE06": "0.69 0.64 -0.34", "quadrupole_coupling_eQVzz/h_MHz": {"HSE06": 1.58, "DD-PBE0": 1.54, "r²SCAN": 1.47, "PBEsol": 1.34}, "η_in_HSE06": 0.72}], "agreement_between_methods": {"about": "Each is against HSE06. The overlap is 1 − Σ|s − s′|/Σ(|s| + |s′|) over all atoms, and is 1 where their spins are the same. The counts and the mean are over the shells above that have a principal value of 5 MHz or more in HSE06, and the mean is of the changes' sizes, in the principal value whose axis lies nearest to that of HSE06's largest. DD-PBE0 has nearly HSE06's share of exact exchange in this host, so their agreement is little test.", "DD-PBE0": {"overlap_of_the_atoms'_spins": 0.99, "shells_with_the_same_sign_of_a": "8 of 8", "same_strongest_shell": true, "mean_change_in_the_largest_principal_value_percent": 3}, "r²SCAN": {"overlap_of_the_atoms'_spins": 0.98, "shells_with_the_same_sign_of_a": "8 of 8", "same_strongest_shell": true, "mean_change_in_the_largest_principal_value_percent": 11}, "PBEsol": {"overlap_of_the_atoms'_spins": 0.93, "shells_with_the_same_sign_of_a": "8 of 8", "same_strongest_shell": true, "mean_change_in_the_largest_principal_value_percent": 16}}, "host_crystal": {"space_group": "Pc", "primitive_cell_Å": ["0.0000 5.0511 0.0000", "-0.0077 0.0000 5.0781", "5.2654 0.0000 -0.0080"], "supercell_matrix": [[-2, 1, -1], [1, -2, -1], [-1, -2, 1]], "nearest_image_Å": 12.5}, "run_times": ["a rough start in PBEsol or PBEsol+U, an HSE06 relaxation, and the couplings in HSE06 and then in the three other methods, in VASP (143 atoms): 12,645 s on 16 vCPUs (Intel Xeon)."]}